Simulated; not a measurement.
{"formula": "Pa2OBr8", "space_group": "Immm", "property": "effective masses", "method": {"name": "r²SCAN+rVV10 without spin–orbit coupling or phonons, as the bare bands' conductivity masses, averaged over each edge's carriers at 300 K", "program": "The DFT code and BoltzTraP2 26.3.1"}, "notes": ["A carrier's mass is the harmonic mean over directions.", "The distance to the next band is the least at one k-point, among the states within 0.1 eV of the edge.", "A density-of-states mass gives the effective density of states at 300 K, and can lie under the conductivity mass where a band isn't parabolic.", "Values are capped at 50 mₑ. A heavier mass is only rough, and the interpolation's noise can make it far too light.", "In reality an actinide's 5f bands are much changed by spin–orbit coupling and by correlation, which are left out, so the figures for any edge that is made of them are only a rough guide.", "Coordinates of k are in the reciprocal axes of the conventional cell.", "The remaining notes are on the crystal's structure and ground state.", "Few compounds of Pa have been made, so a missing competing phase is likelier than usual.", "Where empty 5f levels set the gap, that in r²SCAN+rVV10 can be far narrower than a hybrid functional's, and we haven't tested it against measurement.", "With spin–orbit coupling a gap in r²SCAN+rVV10 is usually too narrow, so it needn't be nearer the real one than the gap without."], "caution": "Some of these results are doubtful; see the notes after them.", "values": {"electron_mass_mₑ": 30, "electron_masses_by_direction_mₑ": {"along a": 11, "along c": "over 50", "along b": "over 50"}, "electron_density_of_states_mass_mₑ": 22, "effective_density_of_conduction_states_at_300_K_per_cm3": 2.6e+21, "conduction_bottom_at": "zone-boundary point k = (0.5, 0.5, 0)", "distance_to_the_next_conduction_band_eV": 0.0, "hole_mass_mₑ": 3.3, "hole_masses_by_direction_mₑ": {"along c": 2.8, "along b": 3.3, "along a": 4.2}, "hole_density_of_states_mass_mₑ": 5.8, "effective_density_of_valence_states_at_300_K_per_cm3": 3.5e+20, "valence_top_at": "zone-boundary point k = (0, 0, 1)", "distance_to_the_next_valence_band_eV": 0.01}, "structure": {"cell": {"a": 5.705, "b": 10.608, "c": 13.485}, "sites": [["Pa", "4i", 0, 0, 0.1528], ["O", "2a", 0, 0, 0], ["Br", "4i", 0, 0, 0.3502], ["Br", "4j", 0.5, 0, 0.143], ["Br", "8l", 0, 0.2505, 0.1446]], "relaxed_in": "r²SCAN+rVV10", "starting_structure": "a calculated one from the Alexandria database"}, "ground_state": {"method": "r²SCAN+rVV10", "program": "dft", "energy_above_hull_meV_per_atom": 78, "magnetic_order": "none"}, "notes_on_the_results": {"notes": ["Electrons, whose edge lies at the zone-boundary point k = (0.5, 0.5, 0): 11.4 mₑ along a, 150 along c and 200 along b, with a harmonic mean of 30.2. Their density-of-states mass, with all bands and valleys, is 22.2 mₑ. At the edge's own wavevector, the next band lies 0.04 eV higher. Among the states within 0.1 eV of the edge, that vertical distance falls to zero.", "HSE06 puts the valence top near k = (0.44, 0, 0), so the holes' masses may differ from these.", "The remaining notes are on the crystal's structure and ground state.", "The crystal's relaxation moved far from the starting structure."], "on_the_method": {"known_error": "We have no test on bands as narrow as its electrons' and holes', whose masses depend strongly on the functional, and whose real carriers often hop as small polarons."}}, "run_times": {"this_property": ["r²SCAN+rVV10 single point with band energies, 5 runs (11 atoms, 32 k-points): from 10 s (bands at 30 k-points) to 24 s (bands at 320 k-points) on 16 vCPUs, summing to 73 s.", "r²SCAN+rVV10 single point with band energies (11 atoms, 32 k-points, bands at 1 k-point): 16 s on 4 vCPUs (Intel Xeon).", "BoltzTraP2, band interpolation and Boltzmann transport (11 atoms, 16 bands, 379 irreducible k-points): 7 s on 4 vCPUs (AMD EPYC).", "Together these used 21 vCPU-minutes."]}}